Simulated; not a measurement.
{"subject": "Segregation of Cl in place of W to the (114)[1-10] symmetric tilt boundary of WSi2 (C11b)", "series": ["Guests in place of W at the (114)[1-10] symmetric tilt boundary of WSi2 (C11b), in which the guest changes", "Cl in place of W at the grain boundaries of WSi2 (C11b), in which the boundary changes"], "method": "Plane-wave PAW r²SCAN, at a cutoff of 360 eV, with no spin–orbit coupling, zero-point energy or entropy. The periodic cell has 144 sites and one guest for every 0.82 nm² of the boundary, 9.1 Å from its images. Its size is fixed, and its second boundary, whose atoms are held, is 12.0 Å away. The learned potential PET-MAD proposed forms at the boundary from 37 starts. r²SCAN relaxed 7 of those forms, mostly the likeliest to be lowest. The perfect crystal, in a cell of 81 sites, was searched likewise. Throughout, the perfect crystal included, the guest replaces one W atom. It may prefer another sort of site, which isn't compared here. A guest beside a vacancy wasn't tried, and a large one may lie lower there. Relaxations ran to 0.015 eV/Å, looser than the program's default, on 4 k-points with a Gaussian smearing of 0.25 eV. Each energy is a single point on 29 k-points, at a smearing of 0.15 eV, with a search for lower electronic states, extrapolated to no smearing. In those the program solves a few k-points and interpolates to the rest, which isn't its default, and the search's trials take a coarser mesh. The other cells' meshes are about as dense. The other methods are such single points on r²SCAN's lowest structures, scaled to their own volume of WSi2: PBEsol (390 eV, lengths × 0.9988) and RPBE (390 eV, lengths × 1.011). Neighbours are an element's atoms up to 1.25 times as far as its nearest. A segregation energy is a form's energy less that of the guest's lowest form in the perfect crystal, so a negative one means that the boundary binds it. The perfect crystal's lowest form was also relaxed in r²SCAN in a cell of 432 sites. That changes its lowest energy by -0.03 eV in r²SCAN, -0.02 eV in PBEsol and -0.02 eV in RPBE, and the segregation energies count from there. Whether the guest would dissolve or precipitate isn't tested.", "known_errors": "In our tests on 6 cases in conducting compounds, twice the area moved the lowest segregation energy by 0.03 eV on average (3% of the mean size, and at most 0.05 eV), and the change in the work of separation by 0.02 eV on average (2% of the mean size, and at most 0.03 eV). Harder searches on other potentials found a form over 0.05 eV lower, in the bulk or at the boundary, in 1 of 20 random cases, and on the faces in 1 of 20. The wider cells were of NiAl, RuAl and TiN, the searches were in those, ZrN and TaN, and neither had a silicide or an antisite. In MoSi2 and WSi2 a defect's energy can converge slowly with the cell's size. So a weak binding's sign may differ at a lower coverage. ", "lab_check": "Too few measurements could be compared to pass or fail our segregation energies in conducting compounds. Against the only one, a loosely measured free energy in NiAl, r²SCAN bound the guest too strongly, by 438% of the measured size.", "clean_boundary": {"method": "r²SCAN", "crystal": "C11b", "disorientation_deg": 81.48, "energy_J_m2": 2.038, "excess_volume_A": 0.17, "work_of_separation_J_m2": 3.56, "roomiest_hole_radius_A": 2.04, "roomiest_hole_radius_in_the_bulk_A": 1.74, "repeat_in_coincidence_cells": 1, "found_by": "A search of 1,028 trials on interatomic potentials, ranked by the learned PET-MAD, varied the grains' slide, the boundary's number of atoms and its repeat, at the crystal's composition. r²SCAN relaxed the lowest candidates, and this is the lowest of those that ended soundly, or the simplest that ties with it. Another form lies within 3% of its energy."}, "in_the_perfect_crystal": [{"form": "in place of W", "r²SCAN": {"site_without_the_guest": {"neighbours": "10 Si at a mean 2.61 Å and 4 W at a mean 3.21 Å", "Voronoi_volume_A3": 13.4}, "guest_off_that_site_A": 0.89, "guest_to_neighbours_A": {"Si": [2.07, 2.45, 2.45, 2.45, 2.45]}, "guest_Voronoi_volume_A3": 14.2, "largest_move_of_the_host_A": 0.34, "guest_Bader_charge_e": -1.07}}], "at_the_boundary": [{"form": "in place of W, on the plane", "such_places_per_nm2": 3.68, "r²SCAN": {"site_without_the_guest": {"neighbours": "8 Si at a mean 2.55 Å and 5 W at a mean 3.31 Å", "Voronoi_volume_A3": 14.1}, "guest_off_that_site_A": 1.15, "guest_to_neighbours_A": {"Si": [2.16, 2.31], "W": [2.46]}, "guest_Voronoi_volume_A3": 16.4, "largest_move_of_the_host_A": 0.8, "guest_Bader_charge_e": -0.91, "segregation_energy_eV": -2.32}}, {"form": "in place of W, 1.0 Å from the plane (the roomiest site)", "such_places_per_nm2": 3.68, "r²SCAN": {"site_without_the_guest": {"neighbours": "9 Si at a mean 2.61 Å and 5 W at a mean 3.23 Å", "Voronoi_volume_A3": 14.2}, "guest_off_that_site_A": 1.14, "guest_to_neighbours_A": {"Si": [2.41, 2.45, 2.72, 2.72, 2.93, 2.95], "W": [2.43, 2.46]}, "guest_Voronoi_volume_A3": 15.5, "largest_move_of_the_host_A": 0.5, "guest_Bader_charge_e": -0.77, "segregation_energy_eV": -1.85}}, {"form": "in place of W, 1.5 Å from the plane", "such_places_per_nm2": 3.68, "r²SCAN": {"site_without_the_guest": {"neighbours": "10 Si at a mean 2.64 Å and 4 W at a mean 3.21 Å", "Voronoi_volume_A3": 13.9}, "guest_off_that_site_A": 1.11, "guest_to_neighbours_A": {"Si": [2.26, 2.56, 2.58], "W": [2.45]}, "guest_Voronoi_volume_A3": 16.0, "largest_move_of_the_host_A": 0.81, "guest_Bader_charge_e": -0.85, "segregation_energy_eV": -1.83}}, {"form": "in place of W, 0.5 Å from the plane", "such_places_per_nm2": 3.68, "r²SCAN": {"site_without_the_guest": {"neighbours": "10 Si at a mean 2.64 Å and 4 W at a mean 3.33 Å", "Voronoi_volume_A3": 14.2}, "guest_off_that_site_A": 0.93, "guest_to_neighbours_A": {"W": [2.53, 2.59], "Si": [2.62, 2.63, 2.71, 2.88, 2.88, 2.96, 2.97, 3.26]}, "guest_Voronoi_volume_A3": 16.2, "largest_move_of_the_host_A": 1.08, "guest_Bader_charge_e": -0.7, "segregation_energy_eV": -1.49}}, {"form": "in place of W, 2.8 Å from the plane (the tightest site)", "such_places_per_nm2": 3.68, "r²SCAN": {"site_without_the_guest": {"neighbours": "10 Si at a mean 2.62 Å and 4 W at a mean 3.21 Å", "Voronoi_volume_A3": 13.5}, "guest_off_that_site_A": 1.04, "guest_to_neighbours_A": {"Si": [2.14, 2.35, 2.48, 2.5, 2.61]}, "guest_Voronoi_volume_A3": 14.9, "largest_move_of_the_host_A": 0.68, "guest_Bader_charge_e": -1.01, "segregation_energy_eV": -0.57}}], "lowest_form": {"segregation_energy_eV": {"r²SCAN": -2.32, "PBEsol": -2.0, "RPBE": -2.02}, "agreement": "The methods agree on the sign. In r²SCAN, PBEsol and RPBE the boundary binds the guest. They span 0.32 eV, or 14% of the largest."}, "cohesion": {"method": "The cell is parted at the weakest cut that was found for the clean boundary (others may be as weak) by 13 Å of vacuum, with a dipole correction, and relaxed. The change in the work of separation is the guest's energy on the faces less that in its lowest form at the boundary (Rice and Wang's measure), so a positive one strengthens it and a negative one embrittles it. This is ideal brittle parting, with no plasticity, and it matters only as far as the guest gathers there. r²SCAN relaxed 3 of the potential's forms on the faces.", "lab_check": "Too few measurements could be compared to pass or fail our changes to cohesion in conducting compounds. r²SCAN had the right sign for 0 of 2 guests that mechanical tests find to strengthen NiAl's boundaries, or for 2 of 2 with the guest left where the cut finds it. No other compound was checked.", "with_the_guest_in_its_lowest_form_on_or_just_under_either_face": {"form": "1.6 Å beyond the outermost plane of a face that ends in Si, with one W site left empty 4.5 Å away", "r²SCAN": {"site_without_the_guest": {"neighbours": "7 Si at a mean 2.56 Å and 2 W at a mean 3.10 Å"}, "guest_off_that_site_A": 4.49, "guest_to_neighbours_A": {"Si": [2.06]}, "largest_move_of_the_host_A": 1.63, "guest_Bader_charge_e": -0.78, "change_in_work_function_eV": 0.26, "segregation_energy_eV": -7.35}, "change_in_work_of_separation_eV_per_guest": {"r²SCAN": -5.03, "PBEsol": -4.69, "RPBE": -4.95}, "at_this_coverage": {"r²SCAN": {"J_m2": -0.99, "percent_of_the_clean_work": -27.7}}, "agreement": "The methods agree on the sign. In r²SCAN, PBEsol and RPBE it lowers the work of separation of the boundary. They span 0.34 eV, or 7% of the largest."}, "with_the_guest_left_where_that_cut_finds_it": "the same form"}, "structure": {"about": "The lowest form at the boundary, relaxed in r²SCAN, in Å, from the guest outwards. The boundary is normal to z.", "cell": [[6.813, -5.988, 0.0], [6.813, 5.988, 0.0], [0.0, 0.0, 24.01]], "atoms": "Cl 0.00 0.00 0.00; Si -1.60 -1.45 -0.15; Si 1.85 -0.01 1.37; W -0.48 0.76 2.29; Si 0.10 -2.19 -1.63; Si -0.15 2.79 -0.66; Si -2.80 -0.02 1.26; Si -2.05 1.27 -1.92; Si 2.34 1.18 -1.75; W 1.86 2.47 0.78; Si -0.47 -1.83 2.68; Si 0.14 -0.42 -3.39; W -2.17 -1.31 -2.54; W -0.41 -3.52 0.69; Si 3.42 -1.17 0.18; W -2.60 2.43 0.67; W 2.38 -1.28 -2.47; Si 0.15 2.16 -2.97; Si 1.79 -2.72 1.75; Si -0.46 3.25 1.74; Si 2.06 -3.10 -0.60; Si 1.81 1.60 3.24; W 1.81 -1.00 3.68; Si -2.73 -2.71 1.83; W -4.22 0.48 -1.02; Si -2.75 -3.50 -0.43; Si -2.74 1.59 3.18; Si -2.11 3.88 -1.53; Si -0.47 -0.15 4.66; W -2.75 -0.99 3.67; W 4.09 0.76 2.20; Si -0.48 2.43 4.20; Si -2.13 0.44 -4.44; W 0.16 -3.01 -3.95; W 4.89 0.37 -1.02; Si 1.25 4.86 0.26; Si 2.44 0.45 -4.40; Si 0.25 -4.74 -1.79; Si -4.40 -2.08 -1.52; Si 4.09 -1.83 2.66; Si 1.81 4.16 2.71; Si -2.10 -3.87 -2.94; W 0.15 4.70 -2.48; W -2.12 3.01 -3.93; Si -0.46 -4.41 3.17; W 2.43 2.98 -3.90; W -5.05 0.71 2.16; W 0.16 1.30 -5.39; Si -4.41 -0.38 -3.44; Si -4.35 2.13 -2.98; Si -2.11 -2.15 -4.93; Si 1.79 -3.58 4.17; Si 4.69 -0.40 -3.45; W -0.48 -2.72 5.15; Si 2.42 -2.12 -4.90; Si 1.79 0.70 5.67; Si 0.16 -1.26 -5.89; Si -2.74 -3.58 4.20; Si 4.07 -0.15 4.64; W -0.48 4.99 3.65; Si 0.17 3.87 -4.89; Si -2.75 0.70 5.66; Si 6.24 -0.04 1.18; W 1.79 3.27 5.17; Si 1.79 -1.88 6.14; W -2.76 3.27 5.15; W -0.49 1.53 6.63; Si -5.02 -0.15 4.63; Si -2.75 -1.88 6.14; Si -2.11 2.15 -6.39; Si 0.16 -5.53 -4.41; W -4.38 1.30 -5.43; Si 2.43 2.14 -6.38; W -2.10 -0.42 -6.89; Si -0.49 -1.04 7.15; W 4.70 1.29 -5.42; W 2.44 -0.41 -6.88; Si -0.49 4.11 6.13; Si -4.38 -1.27 -5.91; Si 0.16 -3.85 -6.40; Si 4.71 -1.27 -5.91; Si -0.48 -5.29 5.65; Si 0.17 0.46 -7.84; W 4.06 1.53 6.62; Si 0.16 3.01 -7.39; Si 1.78 2.37 7.63; Si -2.11 -2.98 -7.40; Si 4.05 -1.04 7.15; W 1.78 -0.19 8.12; Si 2.43 -2.98 -7.40; W -5.03 1.53 6.61; Si -2.76 2.37 7.62; Si -0.49 -3.62 7.63; W -2.77 -0.19 8.11; W 0.16 -2.12 -8.37; Si -5.03 -1.04 7.15; W 0.17 5.57 -6.88; Si -4.37 0.46 -7.84; Si -0.51 0.67 9.06; Si 4.71 0.46 -7.84; Si -0.48 3.20 8.60; Si -2.09 1.31 -8.87; Si 1.79 -2.79 8.60; Si 2.45 1.31 -8.86; Si -2.75 -2.79 8.60; W -2.11 3.87 -8.37; Si -2.14 -1.27 -9.35; W -4.38 -2.12 -8.37; Si 2.40 -1.27 -9.35; W -0.46 -1.91 9.58; Si 4.03 0.67 9.06; Si 0.18 -4.68 -8.87; W 0.23 2.16 -9.82; Si 0.11 -0.35 -10.22; W 6.32 -0.19 8.11; Si -5.06 0.67 9.06; Si 1.74 1.54 10.20; Si 0.13 4.71 -9.35; W 1.81 4.07 9.58; W 4.08 -1.91 9.58; Si -2.80 1.54 10.20; Si 1.79 -1.11 10.49; W -2.05 -3.83 -9.83; Si -2.76 -1.11 10.49; W -4.31 2.16 -9.82; Si -0.53 -4.45 10.20; Si -4.43 -0.35 -10.22; Si 4.65 -0.35 -10.22; Si 0.30 -3.07 -10.84; W -0.58 2.32 11.02; Si -1.97 2.92 -10.84; Si -0.15 -0.10 11.43; Si 2.57 2.92 -10.84; W 2.25 0.42 -11.34; W -2.29 0.42 -11.34; Si -0.49 4.88 10.49; W 1.69 -3.67 11.02; W 3.96 2.32 11.02; Si -1.58 -2.00 -11.72; Si 4.39 -0.10 11.43; Si 2.96 -2.00 -11.72; Si -4.70 -0.10 11.43; Si 0.69 3.99 -11.72; W -0.02 -5.57 -11.34"}, "run_times": ["relaxations with the learned potential PET-MAD, which propose the guest's sites, 3 runs (81 to 144 atoms): 41 to 404 s each on 16 vCPUs (AMD EPYC, Intel Xeon).", "r²SCAN relaxation, 24 runs (81 to 144 atoms): 34 to 968 s each on 8 vCPUs (AMD EPYC, Intel Xeon).", "r²SCAN single point, with a search for lower electronic states, in the DFT code, 4 runs (81 atoms): 218 to 269 s each on 8 vCPUs (AMD EPYC).", "PBEsol stresses of the perfect crystal, for its lattice, in the DFT code (3 atoms): 22 s on 16 vCPUs (AMD EPYC).", "PBEsol single point, with a search for lower electronic states, in the DFT code, 4 runs (81 atoms): 107 to 144 s each on 8 vCPUs (AMD EPYC, Intel Xeon).", "RPBE stresses of the perfect crystal, for its lattice, in the DFT code (3 atoms): 25 s on 16 vCPUs (AMD EPYC).", "RPBE single point, with a search for lower electronic states, in the DFT code, 4 runs (81 atoms): 99 to 165 s each on 8 vCPUs (AMD EPYC).", "r²SCAN single point, with a search for lower electronic states, in the DFT code, 7 runs (144 atoms): 313 to 790 s each on 16 vCPUs (AMD EPYC, Intel Xeon).", "PBEsol single point, with a search for lower electronic states, in the DFT code, 2 runs (144 atoms): 233 to 251 s each on 16 vCPUs (AMD EPYC).", "RPBE single point, with a search for lower electronic states, in the DFT code, 2 runs (144 atoms): 207 to 261 s each on 16 vCPUs (AMD EPYC).", "r²SCAN single point, with a search for lower electronic states, in the DFT code (144 atoms): 38 s on one H200.", "PBEsol single point, with a search for lower electronic states, in the DFT code, 2 runs (144 atoms): 25 to 27 s each on one H200.", "RPBE single point, with a search for lower electronic states, in the DFT code, 2 runs (144 atoms): 26 to 31 s each on one H200.", "r²SCAN relaxation (432 atoms): 16 s on one H100.", "r²SCAN single point, with a search for lower electronic states, in the DFT code, 2 runs (432 atoms): 55 to 77 s each on one H100.", "PBEsol single point, with a search for lower electronic states, in the DFT code, 2 runs (432 atoms): 23 to 32 s each on one H100.", "RPBE single point, with a search for lower electronic states, in the DFT code, 2 runs (432 atoms): 25 to 35 s each on one H100."]}